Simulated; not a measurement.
{"formula": "CaLaAgGe", "space_group": "F-43m", "property": "relaxed structure and formation energy", "method": {"name": "r²SCAN", "program": "dft", "known_error": "On alloys and other crystals with few anions or none in our tests, it missed measured formation enthalpies by 0.05 eV per atom and volumes by 1.5% on average. Its competing phases and elements may have used any of our builds. Put on one zero, their energies agreed within 0.13 meV per atom in nine of ten, but about one magnetic run in fifty ended in another state."}, "notes": ["A learned potential took the relaxation's first steps, and DFT finished it. No distortion of lower symmetry was looked for, except any that an order of spins or orbitals brings, so the crystal may be unstable against one.", "The hull is built from a list of measured and predicted phases of these elements, in the same method. Most of those were relaxed by a learned potential and then loosely by DFT, which in a few left the potential's cell as it was.", "In our tests the cohesive energies of 22 transition metals missed by 0.4 eV per atom on average, and a compound carries its elements' errors in proportion.", "The states at the Fermi level are averaged over about 0.1 eV.", "The formation energy is relative to fcc Ca, double hcp La, fcc Ag and diamond Ge.", "Our list of phases has no other structure of this formula, so none was compared."], "structure": {"cell": {"a": 7.434}, "sites": [["Ca", "4a", 0, 0, 0], ["La", "4b", 0.5, 0.5, 0.5], ["Ag", "4c", 0.25, 0.25, 0.25], ["Ge", "4d", 0.75, 0.75, 0.75]], "relaxed_in": "r²SCAN", "before_relaxation": {"source": "a calculated one from the Alexandria database", "space_group": "F-43m", "cell": {"a": 7.458}, "sites": [["Ca", "4a", 0, 0, 0], ["La", "4b", 0.5, 0.5, 0.5], ["Ag", "4c", 0.25, 0.25, 0.25], ["Ge", "4d", 0.75, 0.75, 0.75]]}}, "values": {"formation_energy_eV_per_atom": -0.602, "energy_above_hull_meV_per_atom": 65, "cohesive_energy_eV_per_atom": 3.79, "band_gap_eV": 0.0, "states_at_fermi_level_per_eV_per_atom": 0.3, "unenhanced_sommerfeld_coefficient_mJ_per_K2_per_mol_of_atoms": 0.7, "density_g_per_cm3": 5.81, "volume_Å3_per_atom": 25.68, "magnetic_order": "none", "dimensions_of_bonding": 3, "is_polar": false, "nearest_neighbours_Å": {"Ca–Ag": 3.22, "Ca–Ge": 3.22, "La–Ag": 3.22}, "neighbours": {"Ca": "4 Ag at 3.22 Å, 4 Ge at 3.22 Å and 6 La at 3.72 Å", "La": "4 Ag at 3.22 Å, 4 Ge at 3.22 Å and 6 Ca at 3.72 Å", "Ag": "4 Ca at 3.22 Å and 4 La at 3.22 Å", "Ge": "4 Ca at 3.22 Å and 4 La at 3.22 Å"}, "shortest_distances_of_other_pairs_Å": {"Ag–Ge": 3.72}, "lowest_mixture_of_other_formulas": [{"formula": "La4Ge3", "space_group": "I-43d", "share_of_atoms": 0.35, "formation_energy_eV_per_atom": -0.974, "structure_is_by_analogy": true}, {"formula": "CaAg2", "space_group": "Imma", "share_of_atoms": 0.225, "formation_energy_eV_per_atom": -0.28, "structure_is_from": "the Materials Project"}, {"formula": "Ca3La2Ge4", "space_group": "P2_1/c", "share_of_atoms": 0.225, "formation_energy_eV_per_atom": -0.897, "structure_is_from": "Alexandria"}, {"formula": "CaAg", "space_group": "Cmcm", "share_of_atoms": 0.2, "formation_energy_eV_per_atom": -0.306, "structure_is_from": "the Materials Project"}], "energy_above_that_mixture_meV_per_atom": 65}, "notes_on_the_results": {"notes": ["No lower state came from starting with parallel spins.", "It has no gap, as the valence and conduction bands overlap, by at least 0.41 eV."]}, "run_times": {"relaxation_and_ground_state": ["The learned potential PET-MAD, first guess at the structure, which DFT may not use (4 atoms): 13 s on 4 vCPUs (AMD EPYC).", "r²SCAN single point, 4 runs (4 atoms): from 5 s (7×7×7 k-mesh, light settings) to 8 s (7×7×7 k-mesh, spin-polarised, light settings) on 4 vCPUs (AMD EPYC), summing to 26 s.", "r²SCAN relaxation, 2 runs (4 atoms): 8 s (7×7×7 k-mesh, 3 steps) and 21 s (13×13×13 k-mesh, 4 steps) on 4 vCPUs (AMD EPYC).", "r²SCAN single point with band energies, 4 runs (4 atoms, 432 k-points): from 5 s (bands at 18 k-points) to 16 s (bands at 256 k-points) on 4 vCPUs (AMD EPYC), summing to 35 s.", "Together these used 6.9 vCPU-minutes."]}}